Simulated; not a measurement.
{"series": "Grain boundaries in Pd (fcc): symmetric tilt about [11-2]", "what_changes": "the tilt angle, which is 0° on (1-10)", "about": "These values are gathered from the members' own records, and the series may have further members that aren't given here. A pair of members is compared in the methods that have both. The methods disagree on it if two put it in opposite orders, each by more than any stated margin, and it's otherwise too close to tell if one is within that margin. Signs are counted likewise. A percentage is null where the mean size is within the margin. Agreement between methods doesn't show that they're right.", "quantities": [{"quantity": "the boundary's energy, in J/m²", "methods_and_checks": ["DFT at 0 K in the DFT code, on the lowest form that a search with potentials found, but for any that was set aside. The parted faces keep the boundary's repeat, with no larger reconstruction, and may keep part of the boundary. This sort missed its lab check, of clean boundaries in metals. The median of three of our higher-energy boundaries stood for a polycrystal. The energies were measured hot, and ours are at 0 K. Works of separation are unchecked."], "members": [{"member": "23.1°, Σ75 (7-51)[11-2] symmetric tilt boundary"}, {"member": "44.4°, Σ21 (4-21)[11-2] symmetric tilt boundary"}, {"member": "63.0°, Σ11 (113)[1-10] symmetric tilt boundary"}, {"member": "78.5°, Σ15 (5-12)[11-2] symmetric tilt boundary"}, {"member": "85.1°, Σ59 (7-13)[11-2] symmetric tilt boundary"}, {"member": "101.5°, Σ5 (210)[001] symmetric tilt boundary"}, {"member": "122.9°, Σ35 (513)[11-2] symmetric tilt boundary"}, {"member": "135.6°, Σ7 (321)[-111] symmetric tilt boundary"}, {"member": "143.8°, Σ83 (735)[11-2] symmetric tilt boundary"}, {"member": "149.6°, Σ29 (423)[11-2] symmetric tilt boundary"}, {"member": "180.0°, Σ3 (111)[1-10] symmetric tilt boundary"}]}, {"quantity": "the work of separation, in J/m²", "methods_and_checks": ["DFT at 0 K in the DFT code, on the lowest form that a search with potentials found, but for any that was set aside. The parted faces keep the boundary's repeat, with no larger reconstruction, and may keep part of the boundary. This sort missed its lab check, of clean boundaries in metals. The median of three of our higher-energy boundaries stood for a polycrystal. The energies were measured hot, and ours are at 0 K. Works of separation are unchecked."], "members": [{"member": "23.1°, Σ75 (7-51)[11-2] symmetric tilt boundary"}, {"member": "44.4°, Σ21 (4-21)[11-2] symmetric tilt boundary"}, {"member": "63.0°, Σ11 (113)[1-10] symmetric tilt boundary"}, {"member": "78.5°, Σ15 (5-12)[11-2] symmetric tilt boundary"}, {"member": "85.1°, Σ59 (7-13)[11-2] symmetric tilt boundary"}, {"member": "101.5°, Σ5 (210)[001] symmetric tilt boundary"}, {"member": "122.9°, Σ35 (513)[11-2] symmetric tilt boundary"}, {"member": "135.6°, Σ7 (321)[-111] symmetric tilt boundary"}, {"member": "143.8°, Σ83 (735)[11-2] symmetric tilt boundary"}, {"member": "149.6°, Σ29 (423)[11-2] symmetric tilt boundary"}, {"member": "180.0°, Σ3 (111)[1-10] symmetric tilt boundary"}]}, {"quantity": "the excess volume, in Å³/Å²", "methods_and_checks": ["DFT at 0 K in the DFT code, on the lowest form that a search with potentials found, but for any that was set aside. The parted faces keep the boundary's repeat, with no larger reconstruction, and may keep part of the boundary. This sort missed its lab check, of clean boundaries in metals. The median of three of our higher-energy boundaries stood for a polycrystal. The energies were measured hot, and ours are at 0 K. Works of separation are unchecked."], "members": [{"member": "23.1°, Σ75 (7-51)[11-2] symmetric tilt boundary"}, {"member": "44.4°, Σ21 (4-21)[11-2] symmetric tilt boundary"}, {"member": "63.0°, Σ11 (113)[1-10] symmetric tilt boundary"}, {"member": "78.5°, Σ15 (5-12)[11-2] symmetric tilt boundary"}, {"member": "85.1°, Σ59 (7-13)[11-2] symmetric tilt boundary"}, {"member": "101.5°, Σ5 (210)[001] symmetric tilt boundary"}, {"member": "122.9°, Σ35 (513)[11-2] symmetric tilt boundary"}, {"member": "135.6°, Σ7 (321)[-111] symmetric tilt boundary"}, {"member": "143.8°, Σ83 (735)[11-2] symmetric tilt boundary"}, {"member": "149.6°, Σ29 (423)[11-2] symmetric tilt boundary"}, {"member": "180.0°, Σ3 (111)[1-10] symmetric tilt boundary"}]}]}